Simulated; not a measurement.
{"formula": "MoOF3", "space_group": "Cm", "property": "a calculation that gave no result", "of": {"calculation": "magnetocrystalline anisotropy", "settings": {"functional": "r2SCAN", "self-consistent": false}}, "method": {"name": "magnetocrystalline anisotropy, for the crystal as relaxed in r²SCAN+U+rVV10 (U = 2.7 eV on Mo)", "program": "dft"}, "notes": ["The remaining notes are on the crystal's structure and ground state.", "r²SCAN+U+rVV10 can choose the wrong magnetic order, or give one to a crystal that really has none.", "With a U, an order of the d orbitals can distort a crystal far more than it really does."], "caution": "The crystal's structure or ground state is in some doubt; see the notes after the results.", "structure": {"cell": {"a": 5.554, "b": 8.031, "c": 5.56, "beta": 90.1}, "sites": [["Mo", "2a", 0, 0, 0], ["Mo", "2a", 0.4527, 0, 0.501], ["O", "2a", 0.1994, 0, 0.2407], ["O", "2a", 0.2005, 0, 0.7599], ["F", "2a", 0.7046, 0, 0.2515], ["F", "2a", 0.7093, 0, 0.7652], ["F", "4b", 0.4223, 0.2769, 0.0099], ["F", "4b", 0.4543, 0.2342, 0.5099]], "relaxed_in": "r²SCAN+U+rVV10 (U = 2.7 eV on Mo)", "starting_structure": "a calculated one from the Alexandria database"}, "ground_state": {"method": "r²SCAN+U+rVV10", "program": "dft", "energy_above_hull_meV_per_atom": 2, "magnetic_order": "antiferromagnetic"}, "notes_on_the_results": {"notes": ["The anisotropy is not settled, since second variation couldn't be solved, and self-consistent runs alone aren't made for an order of so low a symmetry. The finest k-mesh has 72 points, with a smearing of 0.05 eV.", "The remaining notes are on the crystal's structure and ground state.", "The crystal's relaxation began in space group Cmcm with 10 atoms in the primitive cell, and didn't keep that symmetry.", "The gap in r²SCAN+U+rVV10 may be too narrow, but a U on Mo or W can also open a gap in a crystal that is really a metal."]}, "run_times": {"this_calculation": ["r²SCAN single point with force-theorem magnetic anisotropy, stopped by an error (20 atoms, 45 k-points, spin-polarised): 63 s on 16 vCPUs (AMD EPYC).", "r²SCAN single point, 2 runs (20 atoms, spin-polarised): 22 s (45 k-points) and 26 s (72 k-points) on 16 vCPUs (AMD EPYC).", "pymatgen, Ewald sums of magnetic dipoles: 1 s on 4 vCPUs (AMD EPYC).", "Together these used 30 vCPU-minutes."]}}